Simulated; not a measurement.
{"formula": "EuMn2Sb2", "space_group": "P-3m1", "property": "electric field gradients and quadrupole couplings", "method": {"name": "r²SCAN+rVV10", "program": "dft", "known_error": "In our tests on 74 crystals, none a known magnet or with a U, 83 quadrupole couplings lay typically 10% from the measured ones, but small ones can be far off, and in four salts with nearly degenerate d orbitals Fe's Mössbauer splittings were mostly 1.6 to 3 times too large."}, "notes": ["The gradients are for atoms at rest. Vzz is the tensor's principal value of largest size. A coupling is the size of eQVzz/h, for the isotope's tabulated quadrupole moment Q (Stone, IAEA, INDC(NDS)-0833, 2021).", "Spin–orbit coupling is left out, which can move the gradients at and beside Eu and Sb. In our tests it moved some heavy elements' by next to nothing, and Bi's in Bi₂Se₃ by over half.", "We haven't compared a gradient at Eu with measurement, so the known error doesn't cover it.", "The remaining notes are on the crystal's structure and ground state.", "r²SCAN can make the volume of a compound of divalent Eu 5% too small.", "r²SCAN+rVV10 can give a metal moments that are too large, or that the real one lacks, and can choose the wrong order.", "r²SCAN's large moments on Mn made several metals' volumes over 5% too large in our tests."], "caution": "Some of these results are doubtful; see the notes after them.", "structure": {"cell": {"a": 4.53, "c": 7.508}, "sites": [["Eu", "1a", 0, 0, 0], ["Mn", "2d", "1/3", "2/3", 0.3801], ["Sb", "2d", "1/3", "2/3", 0.741]], "relaxed_in": "r²SCAN+rVV10", "starting_structure": "a measured one from the Crystallography Open Database"}, "values": {"sites": {"Eu": {"Vzz_1e21_V_per_m2": -0.51, "asymmetry": 0.0, "isotope": "151Eu", "quadrupole_coupling_size_MHz": 11.1, "highest_NQR_line_MHz": 3.34}, "Mn": {"Vzz_1e21_V_per_m2": -1.34, "asymmetry": 0.0, "isotope": "55Mn", "quadrupole_coupling_size_MHz": 10.7, "highest_NQR_line_MHz": 3.2}, "Sb": {"Vzz_1e21_V_per_m2": -1.76, "asymmetry": 0.0, "Vzz_axis": "along c (towards a neighbouring Mn)", "isotope": "121Sb", "quadrupole_coupling_size_MHz": 23.1, "highest_NQR_line_MHz": 6.93}}}, "ground_state": {"method": "r²SCAN+rVV10", "program": "dft", "energy_above_hull_meV_per_atom": 0, "magnetic_order": "ferrimagnetic", "kind_of_order_is_decided_in_this_method": false}, "notes_on_the_results": {"notes": ["By Löwdin's projections, Sb's p orbital along the axis of Vzz holds 1.42 electrons, and the two across it 1.42 each on average. These counts move charge from anions to cations, so they compare only between sites with like neighbours, and to about 0.03 electron. In our tests an imbalance of under 0.2 electron followed the gradient poorly.", "At Eu and Mn, a coarser mesh of k-points may change the gradient by up to a quarter, or by 0.04 × 10²¹ V/m² where it is small.", "The gradients are those of the magnetic state, whose order, uneven filling of the orbitals or slight distortion can give a site a gradient or an asymmetry that the structure's symmetry forbids. Where it makes a site's atoms differ, the largest is given. Vzz runs from −1.76 to −1.28 at Sb and from −1.34 to −1.03 at Mn. An NQR line leaves out the hyperfine field of that order, which would split it.", "The remaining notes are on the crystal's structure and ground state.", "The magnetic order is undecided, since the lowest states are too close to rank with confidence.", "In its magnetic order, a distortion shifts atoms by up to 0.02 Å, which is averaged out in the structure that is given.", "r²SCAN puts europium's filled 4f states too high, which often closes a gap, and then makes its magnetic order unreliable. In that functional the crystal's electrons nearly fill whole bands, so the real one may well be a semiconductor.", "Spin–orbit coupling takes the ground state's density of states at the Fermi level from 0.12 to 0.34 per eV per atom."]}, "run_times": {"this_property": ["r²SCAN+rVV10 single point with electric field gradients, 2 runs (5 atoms, spin-polarised): 72 s (1,728 k-points) and 92 s (3,564 k-points) on 16 vCPUs (AMD EPYC).", "r²SCAN+rVV10 single point (5 atoms, 900 k-points, spin-polarised): 39 s on 16 vCPUs (AMD EPYC).", "Together these used 54 vCPU-minutes."]}}